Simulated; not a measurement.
{"formula": "La2Ru4IrB4", "space_group": "Fmmm", "property": "Mössbauer parameters", "of": {"nucleus": "193Ir"}, "method": {"name": "r²SCAN", "program": "dft", "known_error": "These runs use's own PAW data, which differ from the ground state's."}, "notes": ["Spin–orbit coupling is left out, which can move the gradients at and beside Ir. In our tests it moved some heavy elements' by next to nothing, and Bi's in Bi₂Se₃ by over half.", "Where the asymmetry is near 1, the signs and Vzz's axis say little."], "structure": {"cell": {"a": 5.595, "b": 9.771, "c": 11.56}, "sites": [["La", "8i", 0, 0, 0.3596], ["Ru", "8e", 0.25, 0.25, 0], ["Ru", "8f", 0.25, 0.25, 0.25], ["Ir", "4a", 0, 0, 0], ["B", "16m", 0, 0.1696, 0.1289]], "relaxed_in": "r²SCAN", "starting_structure": "a calculated one from the Open Quantum Materials Database"}, "values": {"sites": {"Ir": {"isomer_shift_mm_per_s": 0.52, "quadrupole_splitting_mm_per_s": 3.69, "Vzz_1e21_V_per_m2": 21.0, "asymmetry": 0.94, "Vzz_axis": "along a"}}}, "ground_state": {"method": "r²SCAN", "program": "dft", "energy_above_hull_meV_per_atom": 17, "magnetic_order": "none"}, "notes_on_the_results": {"notes": ["The parameters are for atoms at rest. Velocities are for the γ ray of 73 keV. The splitting has the sign of eQVzz, for the ground level's tabulated quadrupole moment Q of +751 mb (Stone, IAEA, INDC(NDS)-0833, 2021).", "By Löwdin's projections in the DFT code, Ir's d orbitals hold 7.86 electrons, and dxy + dx²−y² − (dxz + dyz)/2 − dz² is −0.26, with z along the axis of Vzz. These counts move charge from anions to cations, so they compare only between sites with like neighbours, and to about 0.03 electron. A positive imbalance makes Vzz more positive, but uneven p orbitals, which aren't counted, often outweigh it.", "The isomer shift is against Ir metal, from the density at the nucleus by a straight line that is fitted to the measured shifts of 7 sites. So few sites make the known error itself unsure, and five of them are complex ions, which we calculated in salts of our own choice."]}, "run_times": {"this_property": ["r²SCAN single point with electric field gradients (11 atoms, 1,372 k-points): 86 s on 4 vCPUs (Intel Xeon).", "r²SCAN single point with electric field gradients on a coarser k-mesh as a check (11 atoms, 640 k-points): 66 s on 4 vCPUs (Intel Xeon).", "r²SCAN single point (11 atoms, 640 k-points): 13 s on 16 vCPUs (AMD EPYC).", "Together these used 14 vCPU-minutes."]}}